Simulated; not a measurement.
{"formula": "Sr2Au5Ge3", "space_group": "Ibam", "property": "Mössbauer parameters", "of": {"nucleus": "197Au"}, "method": {"name": "r²SCAN", "program": "dft", "known_error": "Those of linear gold(I) were 11 to 38% too small, and those of square-planar gold(III) up to 1.9 mm/s off, most of all where the measured one is near zero."}, "notes": ["Spin–orbit coupling is left out, which can move the gradients at and beside Au. In our tests it moved some heavy elements' by next to nothing, and Bi's in Bi₂Se₃ by over half.", "Where the asymmetry is near 1, the signs and Vzz's axis say little.", "The line was fitted to shifts from −1.47 to +2.45 mm/s, so one outside that range may be further off."], "caution": "Some of these results are doubtful; see the notes after them.", "structure": {"cell": {"a": 10.572, "b": 12.826, "c": 6.431}, "sites": [["Sr", "8j", 0.2485, 0.1283, 0], ["Au", "4a", 0, 0, 0.25], ["Au", "8g", 0, 0.2416, 0.25], ["Au", "8j", 0.134, 0.387, 0], ["Ge", "4b", 0.5, 0, 0.25], ["Ge", "8j", 0.129, 0.8759, 0]], "relaxed_in": "r²SCAN", "starting_structure": "a calculated one from the Alexandria database"}, "values": {"sites": {"Au1": {"isomer_shift_mm_per_s": null, "quadrupole_splitting_mm_per_s": -0.28, "Vzz_1e21_V_per_m2": -2.27, "asymmetry": 0.97, "Vzz_axis": "along a"}, "Au2": {"isomer_shift_mm_per_s": null, "quadrupole_splitting_mm_per_s": 1.09, "Vzz_1e21_V_per_m2": 10.1, "asymmetry": 0.36, "Vzz_axis": "at 80° to its shortest bond (to Ge)"}, "Au3": {"isomer_shift_mm_per_s": null, "quadrupole_splitting_mm_per_s": 1.07, "Vzz_1e21_V_per_m2": 8.77, "asymmetry": 0.98}}}, "ground_state": {"method": "r²SCAN", "program": "dft", "energy_above_hull_meV_per_atom": 13, "magnetic_order": "none"}, "notes_on_the_results": {"notes": ["The parameters are for atoms at rest. Velocities are for the γ ray of 77.3 keV. The splitting has the sign of eQVzz, for the ground level's tabulated quadrupole moment Q of +547 mb (Stone, IAEA, INDC(NDS)-0833, 2021). A site's number counts its element's sites in the structure's order.", "At Au1 the isomer shift comes out as +2.34 mm/s.", "At Au1, a coarser mesh of k-points changes the quadrupole splitting by 0.03 mm/s.", "At Au2 the isomer shift comes out as +2.27 mm/s.", "At Au3 the isomer shift comes out as +3.85 mm/s.", "At Au3 the asymmetry is so near 1 that the quadrupole splitting and Vzz have no sign.", "By Löwdin's projections in the DFT code, Au1's d orbitals hold 9.61 electrons, and dxy + dx²−y² − (dxz + dyz)/2 − dz² is +0.01, with z along the axis of Vzz; Au2's d orbitals hold 9.67 electrons, and dxy + dx²−y² − (dxz + dyz)/2 − dz² is −0.04, with z along the axis of Vzz; Au3's d orbitals hold 9.59 electrons, and dxy + dx²−y² − (dxz + dyz)/2 − dz² is +0.06, with z along the axis of Vzz. These counts move charge from anions to cations, so they compare only between sites with like neighbours, and to about 0.03 electron. A positive imbalance makes Vzz more positive, but uneven p orbitals, which aren't counted, often outweigh it.", "The isomer shift is against a source in Pt, from the density at the nucleus by a straight line that is fitted to the measured shifts of 12 sites. It misses those by nearly a fifth of their range, so the shift isn't given as a value."]}, "run_times": {"this_property": ["r²SCAN single point with electric field gradients (20 atoms, 540 k-points): 49 s on 16 vCPUs (Intel Xeon).", "r²SCAN single point with electric field gradients on a coarser k-mesh as a check (20 atoms, 256 k-points): 3.5 min on 4 vCPUs (Intel Xeon).", "r²SCAN single point (20 atoms, 256 k-points): 78 s on 16 vCPUs (Intel Xeon).", "Together these used 48 vCPU-minutes."]}}